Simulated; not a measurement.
{"formula": "La2MgZrO6", "space_group": "P2_1/c", "property": "orbital make-up of the electronic states", "method": {"name": "r²SCAN, with Löwdin's projections of the states", "program": "our DFT code", "known_error": "In our tests on 61 crystals, our DFT code and VASP agreed within 0.05 eV on a centre and 1 point on a share nine times in ten, but another choice of orbitals often changes a share by 10 to 60% of itself, and typically moves a centre by 0.1 eV, or by 0.3 for an early metal's d and 0.7 for a metal's p."}, "notes": ["Our DFT code projects the states on free atoms' orbitals, made orthogonal by Löwdin's method, and our own script averages over energy, so counts and shares are approximate.", "A shell's centre is the mean energy of the middle 80% of its filled states, over all its element's atoms, and its marks are the means around their 10% and 90% points. Its count includes its share of the bonds, so a formally empty shell has one too.", "What a shell has below the lowest energy that is counted, as in the 2s bands of N, O and F, is left out, so its count can be short.", "Energies are from the valence-band top, and states are counted down to −12 eV. A shell may have gaps between its marks, so its centre is a mean and needn't be a level. Weight in a distant band can pull a mark far out, and the centre too.", "The shares of the highest filled and the lowest empty state are means over any states that are degenerate with them. Those within 0.3 eV can differ, since a flatter band nearby can outweigh that state.", "The rest of the states lies in shells that aren't named, such as most elements' outer s, or in no orbital, as between the atoms. Most metals' empty p shells aren't projected on, so their neighbours' counts and shares take in part of that weight.", "The d shell of La is wide enough to take in part of the neighbours' states, so its weight in the filled states can be too high.", "The f shell of La is empty in the free atom, so its count is mixed in from other states, and its weight in the filled states depends much on the projection.", "r²SCAN puts the empty f levels of La too low, so their share of the lowest empty states can be too high.", "The remaining notes are on the crystal's structure and ground state.", "The gap in r²SCAN is typically 20 to 30% too narrow, by our tests."], "values": {"filled_shells": {"La 5d": {"electrons_per_atom": 1.2, "centre_eV": -2.05, "lower_mark_eV": -3.2, "upper_mark_eV": -0.7}, "La 4f": {"electrons_per_atom": 0.2, "centre_eV": -1.16, "lower_mark_eV": -2.6, "upper_mark_eV": -0.3}, "Zr 4d": {"electrons_per_atom": 1.8, "centre_eV": -2.48, "lower_mark_eV": -3.4, "upper_mark_eV": -1.4}, "O 2p": {"electrons_per_atom": 4.9, "centre_eV": -1.47, "lower_mark_eV": -3.0, "upper_mark_eV": -0.3}}, "shares_within_0.3_eV_of_the_valence_band_top_percent": {"O 2p": 93, "La 5d": 2, "La 4f": 1, "the rest": 4}, "shares_within_0.3_eV_of_the_conduction_band_bottom_percent": {"La 4f": 40, "Zr 4d": 34, "La 5d": 14, "O 2p": 9, "the rest": 3}, "shares_of_the_highest_filled_state_percent": {"O 2p": 94, "La 5d": 1, "the rest": 4}, "shares_of_the_lowest_empty_state_percent": {"La 4f": 42, "Zr 4d": 38, "La 5d": 9, "O 2p": 7, "the rest": 3}}, "structure": {"cell": {"a": 5.671, "b": 5.784, "c": 9.856, "beta": 124.85}, "sites": [["La", "4e", 0.2377, 0.0435, 0.7488], ["Mg", "2a", 0, 0, 0], ["Zr", "2d", 0.5, 0, 0.5], ["O", "4e", 0.1548, 0.2035, 0.4498], ["O", "4e", 0.2432, 0.7061, 0.4471], ["O", "4e", 0.348, 0.0315, 0.2507]], "relaxed_in": "r²SCAN", "starting_structure": "a calculated one from the Alexandria database"}, "ground_state": {"method": "r²SCAN", "program": "our DFT code", "energy_above_hull_meV_per_atom": 4, "magnetic_order": "none"}, "run_times": {"this_property": ["Our DFT code, r²SCAN single point with density of states (20 atoms, 75 k-points, 700-point k-mesh for the density of states): 38 s on 16 vCPUs (AMD EPYC)."]}}